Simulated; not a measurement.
{"formula": "C12H12Cl4Cu2N6", "space_group": "C2/c", "property": "orbital make-up of the electronic states", "method": {"name": "r²SCAN+rVV10, with Löwdin's projections of the states", "program": "our DFT code", "known_error": "In our tests on 61 crystals, our DFT code and VASP agreed within 0.05 eV on a centre and 1 point on a share nine times in ten, but another choice of orbitals often changes a share by 10 to 60% of itself, and typically moves a centre by 0.1 eV, or by 0.3 for an early metal's d and 0.7 for a metal's p."}, "notes": ["Our DFT code projects the states on free atoms' orbitals, made orthogonal by Löwdin's method, and our own script averages over energy, so counts and shares are approximate.", "A shell's centre is the mean energy of the middle 80% of its filled states, over all its element's atoms, and its marks are the means around their 10% and 90% points. Its count includes its share of the bonds, so a formally empty shell has one too.", "Energies are from the valence-band top, and states are counted down to −12 eV. A shell may have gaps between its marks, so its centre is a mean and needn't be a level. Weight in a distant band can pull a mark far out, and the centre too.", "The shares of the highest filled and the lowest empty state are means over any states that are degenerate with them. Those within 0.3 eV can differ, since a flatter band nearby can outweigh that state.", "The rest of the states lies in shells that aren't named, such as most elements' outer s, or in no orbital, as between the atoms. Most metals' empty p shells aren't projected on, so their neighbours' counts and shares take in part of that weight.", "The remaining notes are on the crystal's structure and ground state.", "r²SCAN binds monovalent Cu in halides too weakly against divalent Cu and the metal, by 0.3 to 0.5 eV for each Cu atom in our tests against measurement. So it makes the real CuCl, CuBr and CuI unstable, and halides with less Cu too stable.", "Without a U, the gap in r²SCAN+rVV10 of a compound with moments on an open d shell can be several times too narrow.", "r²SCAN+rVV10 can choose the wrong magnetic order, or give one to a crystal that really has none."], "caution": "Some of these results are doubtful; see the notes after them.", "values": {"filled_shells": {"Cu 3d": {"electrons_per_atom": 9.3, "centre_eV": -2.3, "lower_mark_eV": -4.0, "upper_mark_eV": -0.8}, "C 2p": {"electrons_per_atom": 2.6, "centre_eV": -5.65, "lower_mark_eV": -10.4, "upper_mark_eV": -2.0}, "N 2p": {"electrons_per_atom": 3.7, "centre_eV": -5.6, "lower_mark_eV": -10.0, "upper_mark_eV": -1.2}, "H 1s": {"electrons_per_atom": 0.6, "centre_eV": -6.85, "lower_mark_eV": -10.6, "upper_mark_eV": -3.9}, "Cl 3p": {"electrons_per_atom": 5.6, "centre_eV": -2.01, "lower_mark_eV": -3.7, "upper_mark_eV": -0.8}}, "shares_within_0.3_eV_of_the_valence_band_top_percent": {"N 2p": 39, "Cl 3p": 24, "Cu 3d": 21, "C 2p": 8, "H 1s": 1, "the rest": 7}, "shares_within_0.3_eV_of_the_conduction_band_bottom_percent": {"Cu 3d": 51, "Cl 3p": 20, "N 2p": 15, "C 2p": 4, "H 1s": 1, "the rest": 8}, "shares_of_the_highest_filled_state_percent": {"N 2p": 40, "Cl 3p": 24, "Cu 3d": 21, "C 2p": 8, "the rest": 6}, "shares_of_the_lowest_empty_state_percent": {"Cu 3d": 52, "Cl 3p": 20, "N 2p": 14, "C 2p": 5, "H 1s": 1, "the rest": 8}}, "structure": {"cell": {"a": 15.321, "b": 7.832, "c": 15.164, "beta": 115.75}, "sites": [["Cu", "8f", 0.1318, 0.1683, 0.4071], ["C", "8f", 0.0135, 0.1869, 0.6153], ["C", "8f", 0.0303, 0.2968, 0.0699], ["C", "8f", 0.0494, 0.3414, 0.1709], ["C", "8f", 0.0755, 0.2621, 0.9388], ["C", "8f", 0.0776, 0.1682, 0.5734], ["C", "8f", 0.0974, 0.3212, 0.0326], ["N", "8f", 0.0139, 0.281, 0.2997], ["N", "8f", 0.0556, 0.2189, 0.4822], ["N", "8f", 0.1259, 0.4351, 0.2253], ["H", "8f", 0.035, 0.1392, 0.6888], ["H", "8f", 0.1285, 0.2742, 0.9099], ["H", "8f", 0.1477, 0.1085, 0.6126], ["H", "8f", 0.147, 0.4457, 0.2985], ["H", "8f", 0.1668, 0.3814, 0.0751], ["H", "8f", 0.1767, 0.4663, 0.2019], ["Cl", "8f", 0.1801, 0.0419, 0.3029], ["Cl", "8f", 0.2421, 0.4551, 0.4614]], "relaxed_in": "r²SCAN+rVV10", "starting_structure": "a measured one from the Crystallography Open Database"}, "ground_state": {"method": "r²SCAN+rVV10", "program": "our DFT code", "energy_above_hull_meV_per_atom": 215, "magnetic_order": "antiferromagnetic"}, "notes_on_the_results": {"notes": ["What a shell has below the lowest energy that is counted, as in the 2s bands of N, O and F, is left out, so its count can be short. That limit may run through a band here, so the marks and centres of C 2p, N 2p and H 1s may depend on it.", "The remaining notes are on the crystal's structure and ground state.", "Its volume ends 5% smaller than in the measured structure from which it began. The calculation leaves out thermal and zero-point expansion."]}, "run_times": {"this_property": ["Our DFT code, r²SCAN+rVV10 single point with density of states (72 atoms, 48 k-points, 256-point k-mesh for the density of states, spin-polarised): 9.9 min on 16 vCPUs (AMD EPYC)."]}}